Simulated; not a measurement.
{"formula": "LiCdP", "space_group": "F-43m", "property": "the gap in a hybrid whose exact exchange follows the crystal's screening at every distance", "method": {"name": "a range-separated dielectric-dependent hybrid, starting from the crystal as relaxed in r²SCAN", "program": "dft", "run_in": "DD-RSH-CAM with spin–orbit coupling", "in_general": "DD-RSH-CAM (Chen et al., 2018, Phys. Rev. Materials 2, 073803) has full exact exchange at short range, and at long range a share 1/ε∞, by r²SCAN. Elements beyond Ni bring spin–orbit coupling, except beside some lanthanides. Zero-point motion is omitted. On 37 semiconductors without O or Cu, at measured cells, its mean error was 0.16 eV, and plain HSE06's 0.22. Many oxides' gaps are 0.5 to 1 eV too wide. The DFT code gives the permittivity, the screening and the levels. Our own scripts fit the range, and find the band edges, taking levels between the k-mesh's points from a like hybrid of shorter range."}, "notes": ["The DFT code calculated the crystal as relaxed in r²SCAN, with no atom moved, and made its orbitals self-consistent in the dielectric-dependent hybrid DD-RSH-CAM. Here its share of exact exchange falls from 100% at short range to 10.8% at long range, and the rest is PBE's. The share is half way down when two electrons are 0.39 Å apart.", "The share at long range is the inverse of the electronic permittivity, which by perturbation theory in r²SCAN is 9.23."], "structure": {"cell": {"a": 6.092}, "sites": [["Li", "4a", 0, 0, 0], ["Cd", "4b", 0.5, 0.5, 0.5], ["P", "4c", 0.25, 0.25, 0.25]], "relaxed_in": "r²SCAN", "starting_structure": "a calculated one from the Open Quantum Materials Database"}, "values": {"band_gap_by_DD-RSH-CAM_in_eV": 1.47, "excess_of_the_least_direct_gap_over_the_band_gap_by_DD-RSH-CAM_in_eV": 0, "electronic_permittivity_by_r²SCAN": 9.23, "inverse_range_of_the_screening_in_Å⁻¹": 1.21}, "notes_on_the_results": {"notes": ["The inverse range, μ = 1.21 Å⁻¹, is fitted to the screening, as calculated at 258 wavevectors in the random-phase approximation on r²SCAN's bands.", "Band gap in DD-RSH-CAM, with spin–orbit coupling: 1.47 eV, direct, at Γ. Without the coupling the band gap is 1.49 eV."]}, "run_times": {"this_calculation": ["r²SCAN DFPT permittivity and Born charges with their ground state (3 atoms, 7×7×7 k-mesh, 10×10×10 k-mesh for the density and further k-points of its own for the field's response): 15 s on 4 vCPUs (AMD EPYC).", "RPA@r²SCAN dielectric matrix at one q-point with its ground state (3 atoms, 2×2×2 k-mesh, 507 empty bands, 150 eV screening cutoff): 3 s on 4 vCPUs (AMD EPYC).", "DD-RSH-CAM single point (3 atoms, 7×7×7 k-mesh): 26 s on 16 vCPUs (Intel Xeon).", "DD-RSH-CAM's screened stand-in single point with band energies (3 atoms, 7×7×7 k-mesh, bands at 2 k-points): 15 s on 16 vCPUs (AMD EPYC).", "r²SCAN+SOC single point with band energies (3 atoms, 5×5×5 k-mesh, with a search for the band edges over many further k-points): 4 s on 4 vCPUs (AMD EPYC).", "DD-RSH-CAM+SOC single point (3 atoms, 7×7×7 k-mesh): 21 s on 16 vCPUs (AMD EPYC).", "Together these used 18 vCPU-minutes."]}}